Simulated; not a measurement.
{"film": "amorphous In–Sn oxide (In:Sn = 9:1)", "defect": "a proton", "series": "Protons in whole cells of amorphous oxides, from film to film", "method": "Plane-wave PAW DFT in our DFT code, at the one k-point (¼, ¼, ¼) and at the film's own fixed lattice. r²SCAN found the structures, with the middle of a smooth cutoff at 330 eV in the searches and then at 540 eV. HSE06, DD-PBE0 and HISS are single points at those structures, at 510 eV. DD-PBE0 has 1/ε∞ = 0.242 of exact exchange, by the film's calculated ε∞, and HISS is a double range-separated hybrid. An even number of electrons was relaxed without spin, and then tested for a lower magnetic state in r²SCAN, but not in the hybrids. \"HSE06, relaxed\" has each structure converged again in HSE06. The search alone was at the k-point (½, ½, ½). A site is named by the metals about its O in the perfect film. The proton was relaxed from three starts on every O, and from more on the lower ones, with no anneal of the film. The hydride was relaxed in holes throughout the cell, and again about the lowest. A minimum or a hop wasn't kept if its atoms that move over 0.5 Å are 20 or more, and form a chain across the cell, and so join their own images. A glass can relax for good when it's disturbed. So at low or limiting minima the defect was undone and the film relaxed, and any gain of over 0.05 eV was added back there, and at each minimum that is nearer to that film than to the first. That test can miss a gain, so a low site may still owe some of its depth to one. It can also find a gain that a form hadn't taken, which puts that form too high. At −1, H was also searched throughout the cell as a hydroxyl beside two electrons that metals trap, mostly by drawing two metals together as the O between them made way, or by making room for a lone pair on any Sn, Sb or Ge. That search was at (¼, ¼, ¼), and passed over any form whose undoing left the glass itself lower. Each such form has its own correction for images. It had no hops, so how fast it arises is unknown. The table's energies are r²SCAN single points at 540 eV on the search's structures. An O's lowest minimum may also be one that the search for hops came upon, and the low sites were searched hardest. The cell's lowest were relaxed again at 540 eV. A formation energy has the Fermi level at the same method's conduction edge, with the atoms at rest, counts O from ½O₂ and H from ½H₂, and has Kumagai and Oba's correction for a charge's images, as the mean over the cell's converged structures at that charge. The level is the Fermi level at which the lowest forms that were found at the two charges tie, wherever they lie in the cell. It's counted from that edge, so one in the gap is negative. Lengths, charges and harmonic wavenumbers are r²SCAN's. A metal counts as bonded to O and to H within 2.65 and 2.45 Å for In and 2.6 and 2.35 Å for Sn. A bond to O is broken or made if it passes that by 0.15 Å on both sides.", "film's_making": "The film is modelled by 6 cubic and periodic cells of 153 atoms, with no surface and no hydrogen of their own. They're fully oxidised (In at +3, Sn at +4), so no cation dopes them, and they have no carriers. A learned potential cooled each from a melt, at 30 K/ps from 1,900 to 700 K, at no pressure. Its cations began mixed at random, and cells so small can't show whether they would separate. 6 more of this film's cells were dropped for beginning to crystallise. r²SCAN relaxed the cells to zero pressure, though a cube keeps a shear stress, mostly of 1 to 2 GPa, and aged them: it put a vacancy (neutral, and +2) or a proton at each O, or a hydride beside each metal atom, relaxed, undid that and relaxed again, and kept forms that were over 0.04 eV lower with no O–O or metal–metal bond. A wider search can still find lower ones. A sputtered or ALD film isn't made so, and its structure may differ.", "known_errors": "The following tests are of the same methods in amorphous In–Ga–Zn oxides, and not in this film. In six cells of different compositions, r²SCAN's search for the proton went on with more starts at every O and about 70% more hops, which lowered the lowest site in one, by 0.06 eV. An anneal by a learned potential, of 32 ps at up to 900 K, then led to a deeper site in two, by 0.12 and 0.18 eV (9 and 15% of the long-range barrier), or in all six, by up to 0.5, if changes that span the cell count. None of those cells was of lowered density. Some of a site's depth in a hybrid may be a gain of the film's that r²SCAN lacks. The remaining tests were of defects at single sites in such films. Forms in five compositions were relaxed again in cells eight times as large, in r²SCAN at the lower cutoff and with no new search. Some bare vacancies then gave their electrons to the band, and fell by 0.4 to 1.5 eV (30% of r²SCAN's gap or more), so the small cell can hold forms that a film wouldn't. They were all three neutral ones whose filled level lay within 0.3 eV of the conduction edge, three of 13 from there to 0.7, and seven of nine at +1 within 0.6, but none of 13 deeper forms. With electrons kept at the defect, 39 levels moved by 0.05 eV (root mean square; 4% of that gap), and 81 formation energies by 0.06, but 20 others, in which more than five atoms move over 0.5 Å, by 0.18 (15%). At the same structures, 16 r²SCAN levels differed in VASP by 0.04 eV, and 40 formation energies by 0.07 (root mean squares; 3 and 5% of the gap). From each method's conduction edge, 29 levels lay on average 0.57 eV higher in r²SCAN than in the RPA with G₀W₀'s edge, and 0.40 higher in HSE06 (19 and 14% of G₀W₀'s gap). DD-PBE0's and HISS's differed from the RPA's by 2 and 5% of it (root mean squares), though their gaps are 17% wider. Those tests were made before the hydroxyl was searched at −1. With about twice the starts its energy stayed within 0.05 eV at 17 of 24 sites, fell at six, by up to 0.3 eV (about 25% of r²SCAN's gap), and rose at one, by 0.4. A site then also starts from the whole cell's other minima, which lowered about one in eight, by a median of 0.3 eV and up to 1.2. Others may be missed by as much. In cells eight times as large, 20 forms with two electrons trapped beside one H were relaxed again too. Five of the nine whose filled level lay over r²SCAN's conduction edge or within 0.3 eV of it gave them to the band, but none of 11 deeper ones. With their electrons kept, their levels moved by 0.05 eV (root mean square; 3% of r²SCAN's gap). With the hydroxyl, 13 r²SCAN levels differed in VASP by 0.02 eV (2% of the gap), and 11 lay on average 0.57 eV over the RPA's, HSE06's 0.36 over, DD-PBE0's 0.04 under and HISS's 0.06 over (19, 12, 1 and 2% of G₀W₀'s gap). The correction for images puts its whole charge at the H, which by a model of two point charges lowers its level by about 0.02 eV.", "lab_check": "Nothing that this method gives for defects in this film has been checked against measurements. Against six measured amorphous oxides with Sn or Mg, HSE06's gaps were on average 31% too narrow, and HISS's and DD-PBE0's 12 and 15% off (root mean squares). What follows is of the same method in oxides of In, Ga and Zn alone. We found no measured thermodynamic level or formation energy of this defect in an amorphous film, so those and their trends with composition are unchecked. r²SCAN and HSE06 make H a shallow donor in crystalline ZnO, In₂O₃ and β-Ga₂O₃, as H or muonium is observed to be, while DD-PBE0 and HISS put its (+1/−1) level 0.3 eV under β-Ga₂O₃'s conduction edge. In dense amorphous InGaZnO₄ each method makes the lowest H⁺ stabler than the lowest H⁻ up to the conduction edge, in all eight cells, and in HSE06 no neutral atom was stable at any of 58 sites, as measured carriers and muons imply. A hydroxyl beside two trapped electrons, which was searched after that check, is stabler than the cell's lowest H⁺ at the edge in one of them in DD-PBE0 and HISS, and in none in r²SCAN or HSE06. With no bar set, H⁻'s filled level there (at the 50 or so sites where it stood out from the valence band) was on average 27% shallower in HSE06 than a measured state that grows with H but may be OH's, and 3 to 6% deeper in HISS and DD-PBE0. Five of hydrogen's harmonic wavenumbers in crystalline ZnO and In₂O₃ were 5.3% from measured ones in r²SCAN (root mean square, with the stretches' anharmonicity taken out), which just misses our bar of 5%. HSE06's gap of amorphous InGaZnO₄ is 21% under measured ones, and DD-PBE0's and HISS's are 8 to 9% over.", "cell": {"name": "cell 1", "atoms": "In54 Sn6 O93", "side_Å": 12.66, "film's_density_g/cm³": 6.94, "defects_per_cm³": "5e+20"}, "table_in_r²SCAN": {"columns": "the O and its metals; and at its lowest minimum, H's distances to that O and to the next in Å, the furthest move of an atom of the film in Å, and the energy. Energies are in eV, over the table's lowest.", "rows": ["60 In2Sn 1.027 1.60 0.6 0.67", "61 In4 1.030 1.48 1.8 0.39", "62 In4 0.990 1.71 0.7 0.60", "64 In4 1.031 1.55 1.1 0.89", "65 In3Sn 1.001 1.72 0.5 0.78", "66 In3Sn 1.001 1.72 0.6 1.10", "67 In2Sn 1.003 1.74 0.5 1.01", "68 In3Sn 0.986 1.91 0.9 1.46", "69 In4 0.981 2.05 1.6 0.90", "70 In2Sn 0.994 1.62 1.7 0.76", "71 In3 1.001 1.82 0.3 0.56", "72 In4 0.977 1.90 1.0 0.37", "73 In3 1.010 1.55 1.1 0.00", "74 In3 0.968 2.26 0.3 0.81", "75 In2Sn 0.979 2.18 0.6 1.03", "76 In4 0.986 1.81 0.6 0.29", "77 In4 0.973 2.03 0.4 1.23", "78 In4 1.012 1.54 0.6 1.24", "79 In2Sn 1.032 1.43 0.4 0.44", "80 In3Sn 0.987 1.80 0.5 0.81", "81 In4 1.017 1.55 0.3 1.14", "82 In3Sn 0.995 1.77 0.6 1.94", "83 In3 0.990 1.80 0.7 0.38", "84 In3Sn 0.980 2.06 0.5 1.21", "85 In4 1.010 1.57 1.1 0.79", "86 In4 0.974 2.28 1.9 0.17", "87 In4 1.015 1.62 1.7 1.20", "88 In4 0.972 2.08 0.3 0.83", "89 In3 0.970 2.35 0.3 0.90", "90 In4 0.985 1.95 1.0 0.86", "91 In3 1.004 1.70 1.1 0.49", "92 In4 1.050 1.47 1.0 1.41", "93 In4 0.973 2.24 1.0 0.83", "94 In3Sn 0.983 1.80 1.0 1.03", "95 In4 1.025 1.51 0.8 0.55", "97 In3Sn 0.998 1.72 0.3 0.88", "98 In2Sn 0.977 2.06 0.5 0.30", "99 In2Sn 1.008 1.73 0.5 1.59", "100 In3Sn 1.010 1.64 0.6 1.26", "101 In3Sn 0.988 1.70 0.5 1.72", "102 In3 0.967 2.27 0.2 0.30", "103 In3Sn 1.009 1.64 1.0 0.97", "104 In3 0.984 1.93 0.5 0.89", "105 In2Sn 1.036 1.49 0.4 1.09", "106 In4 0.980 1.94 0.5 0.95", "107 In3Sn 0.972 2.11 0.7 0.94", "108 In3 0.978 2.14 0.6 0.72", "109 In3 0.974 2.36 0.3 0.96", "110 In4 1.010 1.66 1.0 1.03", "111 In4 1.024 1.52 0.7 0.57", "112 In3 1.036 1.53 0.7 0.69", "113 In4 1.003 1.59 0.5 1.08", "114 In3Sn 0.993 1.67 1.0 0.48", "115 In4 0.986 1.98 1.0 1.09", "116 In4 0.999 1.78 0.6 1.19", "117 In2Sn 1.018 1.54 0.4 0.48", "118 In3Sn 0.982 1.75 0.3 0.82", "119 In4 0.988 1.75 0.8 1.38", "120 In3 0.975 2.14 0.2 0.77", "121 In3Sn 1.016 1.56 0.3 1.26", "122 In4 1.015 1.56 1.1 0.73", "123 In4 0.988 2.06 0.6 1.82", "124 In3Sn 1.015 1.58 0.8 0.97", "125 In4 0.999 1.73 0.5 1.26", "128 In3 0.975 2.17 0.2 0.22", "129 In3 1.009 1.71 0.6 0.97", "130 In2Sn 1.000 1.63 1.0 0.85", "131 In4 0.977 2.16 1.8 0.25", "132 In3 0.984 1.72 0.7 0.84", "133 In4 0.989 1.75 0.8 0.91", "134 In4 1.007 1.68 0.7 0.88", "135 In3 1.012 1.57 1.0 0.10", "136 In4 0.986 2.05 0.7 1.38", "137 In3 0.969 2.21 1.1 0.81", "138 In4 0.994 1.66 0.5 0.74", "139 In2Sn 1.009 1.54 0.9 0.41", "140 In3Sn 0.981 1.84 0.4 1.00", "141 In4 0.975 2.31 0.8 0.65", "142 In2Sn 1.042 1.46 1.0 0.64", "143 In3 1.052 1.45 1.1 0.69", "144 In4 0.968 2.37 1.1 0.74", "145 In3Sn 0.985 1.80 0.9 0.83", "146 In4 1.001 1.64 0.5 0.55", "147 In4 1.016 1.60 0.5 1.03", "148 In3 0.967 2.60 0.9 0.92", "149 In3 1.067 1.42 0.5 0.26", "150 In3Sn 0.987 1.91 0.6 1.65", "152 In2Sn 1.016 1.48 0.5 0.90"], "mean_eV": 0.86, "standard_deviation_eV": 0.38, "mean_by_metals_eV": {"In3": "0.61 at 20 sites", "In2Sn": "0.78 at 13 sites", "In4": "0.89 at 36 sites", "In3Sn": "1.11 at 19 sites"}}, "O_on_which_no_minimum_was_kept": {"In3Sn": 2, "In4": 1, "In3": 1, "In2Sn": 1}, "cell's_gap_eV": {"r²SCAN": 0.95, "HSE06": 1.93, "DD-PBE0": 2.54, "HISS": 2.89, "HSE06, relaxed": 1.98}, "lowest_at_charge_+1": [{"site": "O 73 (In3)", "its_metals_in_the_perfect_film_(and_how_many_O_each_has)": "In at 2.06 Å (5 O), In at 2.16 Å (6 O), In at 2.16 Å (6 O)", "hydrogen_is": "a hydroxyl", "hydrogen": [{"nearest_O_Å": 1.009, "next_O_Å": 1.55, "between_those_O_Å": 2.52, "nearest_O's_metals": "In at 2.14 Å (5 O), In at 2.33 Å (6 O), In at 2.36 Å (6 O)", "Bader_charge_e": 0.62}], "H's_wavenumbers_cm⁻¹": [2852, 1157, 1038], "film's_change": {"furthest_move": "O by 1.05 Å", "move_over_0.5_Å": "3 O", "bonds_broken": "1 In–O", "bonds_made": "1 In–O"}, "atoms_within_3.5_Å_xyz": "H 0.00 0.00 0.00; O -0.24 -0.92 0.34; O 0.90 1.22 -0.35; In 1.32 -0.60 2.04; O 0.39 -0.87 -2.51; Sn 0.54 1.19 -2.35; In 1.25 -2.24 -0.91; In -2.21 -1.22 1.13; O -1.68 0.90 -2.28; In 0.05 3.07 0.19; O 2.56 -1.70 0.71; O -3.10 -0.85 -0.85; O 0.01 0.37 3.42; In -1.92 -1.28 -2.58; O -2.24 2.65 0.20", "formation_energy_eV": {"r²SCAN": -1.79, "HSE06": -1.8, "DD-PBE0": -1.51, "HISS": -1.58, "HSE06, relaxed": -1.73}}, {"site": "O 73 (In3)", "its_metals_in_the_perfect_film_(and_how_many_O_each_has)": "In at 2.06 Å (5 O), In at 2.16 Å (6 O), In at 2.16 Å (6 O)", "hydrogen_is": "a hydroxyl", "hydrogen": [{"nearest_O_Å": 1.007, "next_O_Å": 1.57, "between_those_O_Å": 2.52, "nearest_O's_metals": "In at 2.15 Å (5 O), In at 2.30 Å (6 O), In at 2.37 Å (6 O)", "Bader_charge_e": 0.62}], "H's_wavenumbers_cm⁻¹": [2891, 1144, 1028], "film's_change": {"furthest_move": "O by 0.49 Å"}, "atoms_within_3.5_Å_xyz": "H 0.00 0.00 0.00; O -0.22 -0.92 0.36; O 0.91 1.24 -0.32; In 1.32 -0.55 2.02; O 0.43 -0.85 -2.47; Sn 0.55 1.22 -2.33; In 1.28 -2.27 -0.88; In -2.19 -1.22 1.17; O -1.65 0.94 -2.25; In 0.06 3.09 0.21; O 2.60 -1.75 0.77; O -3.06 -0.85 -0.80; In -1.88 -1.24 -2.54; O 0.02 0.39 3.42; O -2.23 2.65 0.22", "formation_energy_eV": {"r²SCAN": -1.74, "HSE06": -1.73, "DD-PBE0": -1.45, "HISS": -1.5, "HSE06, relaxed": -1.73}, "notes": ["Converging it again in HSE06 moved an atom by 1.0 Å, to the same structure as another site, so the two count once in relaxed HSE06."]}, {"site": "O 135 (In3)", "its_metals_in_the_perfect_film_(and_how_many_O_each_has)": "In at 2.04 Å (4 O), In at 2.06 Å (5 O), In at 2.09 Å (5 O)", "hydrogen_is": "a hydroxyl", "hydrogen": [{"nearest_O_Å": 1.01, "next_O_Å": 1.58, "between_those_O_Å": 2.58, "nearest_O's_metals": "In at 2.17 Å (5 O), In at 2.22 Å (5 O), In at 2.36 Å (5 O)", "Bader_charge_e": 0.62}], "H's_wavenumbers_cm⁻¹": [2804, 1212, 1085], "film's_change": {"furthest_move": "In by 0.76 Å", "move_over_0.5_Å": "1 In", "bonds_made": "1 In–O"}, "atoms_within_3.5_Å_xyz": "H 0.00 0.00 0.00; O 0.75 0.11 0.67; O -1.07 -0.23 -1.13; O 0.36 -2.45 -0.45; In 2.05 -1.37 -0.63; In -1.83 1.67 -0.87; In 1.13 2.21 1.04; O 0.13 2.62 -0.83; In 0.17 -0.46 2.73; In -1.68 -2.18 -0.54; O 1.85 0.11 -2.22; O -1.61 2.11 1.28; O -1.85 -0.78 2.28; In -0.48 -0.42 -3.25", "formation_energy_eV": {"r²SCAN": -1.67, "HSE06": -1.46, "DD-PBE0": -1.19, "HISS": -1.02, "HSE06, relaxed": -1.44}, "notes": ["Converging it again in HSE06 moved an atom by 0.9 Å, to the same structure as another site, so the two count once in relaxed HSE06."]}], "lowest_H⁻_at_charge_−1,_from_162_starts": [{"hydrogen_is": "H on metal", "hydrogen": [{"nearest_O_Å": 2.626, "its_metals": "In at 1.83 Å (5 O), In at 2.06 Å (5 O)", "Bader_charge_e": -0.41}], "H's_wavenumbers_cm⁻¹": [1363, 884, 698], "film's_change": {"furthest_move": "O by 1.02 Å", "move_over_0.5_Å": "5 O", "bonds_broken": "4 In–O", "bonds_made": "4 In–O"}, "atoms_within_3.5_Å_xyz": "H 0.00 0.00 0.00; In 1.73 -0.55 0.19; In -1.46 -1.36 -0.53; O 0.23 0.50 2.57; O -0.03 -1.70 -2.05; O 0.78 -2.41 0.90; O 1.62 1.06 -1.90; O -2.69 0.34 0.30; O 0.15 2.92 0.78; O -1.80 -2.07 1.51; In -2.02 2.37 0.73; In 0.60 2.87 -1.38; In -0.10 -1.70 2.77; O 2.98 1.22 0.56; O -1.70 2.48 -1.42; In 1.59 2.19 2.19", "formation_energy_eV": {"r²SCAN": 1.55, "HSE06": 1.52, "DD-PBE0": 1.24, "HISS": 1.16, "HSE06, relaxed": 1.44}}, {"hydrogen_is": "H on metal", "hydrogen": [{"nearest_O_Å": 2.445, "its_metals": "In at 1.81 Å (4 O), In at 2.43 Å (5 O)", "Bader_charge_e": -0.42}], "H's_wavenumbers_cm⁻¹": [1458, 798, 554], "film's_change": {"furthest_move": "O by 0.43 Å"}, "atoms_within_3.5_Å_xyz": "H 0.00 0.00 0.00; In 0.46 -0.78 1.57; In 0.94 2.23 0.24; O -1.17 2.15 0.05; O 0.65 1.35 2.16; O 1.59 -2.09 0.40; O -2.25 -1.47 0.44; In -2.66 0.64 0.31; O 2.74 1.03 0.04; O 1.21 0.22 -2.83; O -2.48 0.26 -1.90; In -0.80 0.49 -3.09; O -0.67 -2.08 2.61; O -0.62 -1.85 -2.82; In -2.05 -2.34 -1.47", "formation_energy_eV": {"r²SCAN": 1.6, "HSE06": 1.51, "DD-PBE0": 1.23, "HISS": 1.11, "HSE06, relaxed": 1.43}}], "level_(+1/−1)_with_H⁻_alone_at_−1,_from_the_conduction_edge_eV": {"r²SCAN": 1.67, "HSE06": 1.65, "DD-PBE0": 1.37, "HISS": 1.34, "HSE06, relaxed": 1.58}, "methods_agree_on_its_sign": true, "lowest_hydroxyls_beside_two_trapped_electrons_at_charge_−1,_from_338_starts": [{"hydrogen_is": "a hydroxyl", "hydrogen": [{"nearest_O_Å": 1.052, "next_O_Å": 1.39, "between_those_O_Å": 2.44, "nearest_O's_metals": "Sn at 2.20 Å (6 O), In at 2.26 Å (5 O), In at 2.32 Å (6 O)", "Bader_charge_e": 0.62}], "trapped_electrons": {"of_the_highest_filled_level": "In with 4 O has 18% (and gains 0.67 e), In with 4 O has 12% (and gains 0.41 e)", "closest_of_those_metals": "In–In at 2.85 Å, against 3.47 in the perfect film"}, "H's_wavenumbers_cm⁻¹": [2080, 1314, 1222], "film's_change": {"furthest_move": "O by 2.37 Å", "move_over_0.5_Å": "3 O", "bonds_broken": "3 In–O and 1 Sn–O", "bonds_made": "3 In–O and 1 Sn–O"}, "atoms_within_3.5_Å_xyz": "H 0.00 0.00 0.00; O 0.06 -0.99 0.34; O -0.05 1.32 -0.43; In -1.49 0.59 -1.92; In 0.73 -0.26 2.44; Sn -1.95 -1.52 1.06; In 1.92 -1.81 -0.64; O -2.17 0.38 1.66; O -2.40 -1.17 -0.87; In 1.84 1.68 -1.32; In -1.43 2.30 0.87; O 0.07 1.72 2.54; O 2.28 -1.41 1.55; O 3.03 0.00 -0.79; O 0.53 1.24 -3.01; O -0.86 -1.71 2.85; O -2.85 1.78 -0.72; O -0.94 -1.11 -3.16", "formation_energy_eV": {"r²SCAN": 0.86, "HSE06": 0.68, "DD-PBE0": 0.4, "HISS": 0.35, "HSE06, relaxed": 0.64}, "notes": ["The film doesn't go back once this form is undone, but in r²SCAN stays 2.19 eV over where it began, which could hide a gain of its own."]}, {"hydrogen_is": "a hydroxyl", "hydrogen": [{"nearest_O_Å": 0.999, "next_O_Å": 1.65, "between_those_O_Å": 2.63, "nearest_O's_metals": "In at 2.20 Å (5 O), In at 2.23 Å (5 O), In at 2.39 Å (6 O)", "Bader_charge_e": 0.61}], "trapped_electrons": {"of_the_highest_filled_level": "Sn with 4 O has 27% (and gains 0.84 e)"}, "H's_wavenumbers_cm⁻¹": [3032, 1118, 930], "film's_change": {"furthest_move": "O by 1.42 Å", "move_over_0.5_Å": "2 O and 1 In", "bonds_broken": "1 Sn–O", "bonds_made": "2 In–O"}, "atoms_within_3.5_Å_xyz": "H 0.00 0.00 0.00; O 0.25 0.14 0.96; O -0.12 0.05 -1.65; In -0.43 2.19 1.37; In 2.07 -1.40 0.93; In 0.21 -2.00 -1.97; O 0.18 2.76 -0.54; O 2.04 -1.55 -1.20; In 1.11 1.67 -2.01; O 0.34 -2.43 1.51; In -0.60 -0.99 2.68; In -2.12 0.35 -2.09; O -2.46 1.89 0.99; O -1.93 -2.01 -1.80; O -0.69 1.13 3.21", "formation_energy_eV": {"r²SCAN": 1.29, "HSE06": 1.28, "DD-PBE0": 1.01, "HISS": 1.23, "HSE06, relaxed": 1.18}, "notes": ["Here, in r²SCAN, HSE06 and HISS, the highest filled level lies over the conduction edge or within 0.3 eV of it, so in a larger cell the band may take its electrons."]}], "that_level_with_the_lower_of_H⁻_and_a_hydroxyl_beside_two_trapped_electrons_eV": {"r²SCAN": 1.32, "HSE06": 1.24, "DD-PBE0": 0.96, "HISS": 0.96, "HSE06, relaxed": 1.19}, "methods_agree_on_that_one's_sign": true, "notes": ["The defect was undone at 53 minima of charge +1, and the film gained under 0.05 eV at each."], "run_times": ["rough r²SCAN relaxations of a search, in our DFT code, 165 runs (153 to 154 atoms): 58 to 2,523 s each on 4 vCPUs (AMD EPYC, AMD EPYC 9755, Intel Xeon).", "r²SCAN single points at the search's sites, with the search for lower states, in our DFT code, 4 runs (154 atoms): 62 to 85 s each on one H100.", "r²SCAN relaxation and single point, in our DFT code, 12 runs (153 to 154 atoms): 137 to 613 s each on 8 vCPUs (AMD EPYC, AMD EPYC 9755, Intel Xeon).", "single points in HSE06, DD-PBE0, HISS, with the search for lower states, in our DFT code, 20 runs (153 to 154 atoms): 36 to 58 s each on one H100.", "HSE06 relaxation and single point, in our DFT code, 11 runs (153 to 154 atoms): 20 to 31 s each on one H100.", "single points in r²SCAN, HSE06, DD-PBE0, HISS, with the search for lower states, in our DFT code (153 atoms): 130 s on one H100.", "single points in HSE06, with the search for lower states, in our DFT code (153 atoms): 33 s on one H100.", "the whole cell's rough r²SCAN force constants, by finite differences, in our DFT code, 15 runs (154 atoms): 110 to 150 s each on one H100.", "r²SCAN saddle search and single point, in our DFT code, 9 runs (154 atoms): 214 to 1,067 s each on 8 vCPUs (AMD EPYC, AMD EPYC 9755, Intel Xeon).", "HSE06 saddle search and single point, in our DFT code, 9 runs (154 atoms): 27 to 45 s each on one H100.", "the molecule H₂ in each method, in our DFT code (2 atoms): 97 s on 8 vCPUs (AMD EPYC).", "r²SCAN force constants by finite differences, in our DFT code, 10 runs (154 atoms): 219 to 831 s each on 8 vCPUs (AMD EPYC, AMD EPYC 9755, Intel Xeon)."]}